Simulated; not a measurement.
{"series": "Core levels after a step on hydroxylated monoclinic HfO₂(-111), with 2.3 terminal OH and 2.3 bridging OH per nm²: first HfL₄ binds at O–H and loses L as HL; and in this step one grafted L takes a hydrogen from another and leaves as HL", "what_changes": "the ligand L", "about": "These values are gathered from the members' own records, and the series may have further members that aren't given here. A pair of members is compared in the methods that have both. The methods disagree on it if two put it in opposite orders, each by more than any stated margin, and it's otherwise too close to tell if one is within that margin. Signs are counted likewise. A percentage is null where the mean size is within the margin. Agreement between methods doesn't show that they're right.", "quantities": [{"quantity": "Hf 4f7/2 binding energy from the clean face's vacuum level, in eV", "methods_and_checks": ["Plane-wave PAW DFT in VASP 6.6.1, as the difference of total energies with and without a core hole, corrected on a surface for the hole's periodic images. Each functional takes the same structure, which r²SCAN+rVV10 in our DFT code relaxed, mostly from a learned potential's proposal. Each element's binding energies are tied to one measured line, so the functionals' agreement on their size shows little, and it's their changes between members that test them. The runs have a frozen core, and on our test molecules r²SCAN's 2p shifts of Al, Si, P and S were on average 6 to 7% larger than all-electron PySCF's, by up to 0.6 eV, and some metals' were off by as large a share or more. A small shift whose initial- and final-state parts nearly cancel can be off by a larger one. A member with unlike atoms of an element gives the sort that its note names. Unless the quantity names an element, that atom can be of another element from one member to the next, as the one that binds comes first. Outside metals each face has its own zero, its vacuum level, so a change of binding energy between faces includes that of their potentials, and spectra wouldn't show it as it stands. Members can differ in their site and coverage, and their own records have the known errors."], "members": [{"member": "NEtMe", "note": "4f7/2 of Hf in C6H15HfN2, bonded to 2 N and C, and to 2 O of the surface; its sort is unchecked against measurements", "r²SCAN": 20.43, "HSE06": 20.38, "PBEsol": 20.18}, {"member": "NMe₂", "note": "4f7/2 of Hf in C4H11HfN2, bonded to 2 N and C, and to 2 O of the surface; its sort is unchecked against measurements", "r²SCAN": 20.46, "HSE06": 20.41, "PBEsol": 20.21}], "agreement": {"margin": 0.1, "all methods": {"on_each_member's_sign": {"agree": 2, "disagree": 0}, "on_each_pair's_order": {"agree": 0, "disagree": 0, "too_close_to_tell": 1}}, "HSE06 against r²SCAN": {"on_each_member's_sign": {"agree": 2, "disagree": 0}, "on_each_pair's_order": {"agree": 0, "disagree": 0, "too_close_to_tell": 1}, "mean_difference": -0.05, "mean_absolute_difference_as_percent_of_the_mean_size": 0.2, "mean_absolute_difference_in_changes_between_members_as_percent_of_their_mean_size": null}, "PBEsol against r²SCAN": {"on_each_member's_sign": {"agree": 2, "disagree": 0}, "on_each_pair's_order": {"agree": 0, "disagree": 0, "too_close_to_tell": 1}, "mean_difference": -0.25, "mean_absolute_difference_as_percent_of_the_mean_size": 1.2, "mean_absolute_difference_in_changes_between_members_as_percent_of_their_mean_size": null}}}, {"quantity": "N 1s binding energy from the clean face's vacuum level, in eV", "methods_and_checks": ["Plane-wave PAW DFT in VASP 6.6.1, as the difference of total energies with and without a core hole, corrected on a surface for the hole's periodic images. Each functional takes the same structure, which r²SCAN+rVV10 in our DFT code relaxed, mostly from a learned potential's proposal. Each element's binding energies are tied to one measured line, so the functionals' agreement on their size shows little, and it's their changes between members that test them. The runs have a frozen core, and on our test molecules r²SCAN's 2p shifts of Al, Si, P and S were on average 6 to 7% larger than all-electron PySCF's, by up to 0.6 eV, and some metals' were off by as large a share or more. A small shift whose initial- and final-state parts nearly cancel can be off by a larger one. A member with unlike atoms of an element gives the sort that its note names. Unless the quantity names an element, that atom can be of another element from one member to the next, as the one that binds comes first. Outside metals each face has its own zero, its vacuum level, so a change of binding energy between faces includes that of their potentials, and spectra wouldn't show it as it stands. Members can differ in their site and coverage, and their own records have the known errors."], "members": [{"member": "NEtMe", "note": "1s of N in C6H15HfN2, bonded to 2 C and Hf, and to Hf of the surface; the mean of 1 at 402.72 and 1 at 403.25 in r²SCAN; its sort is unchecked against measurements", "r²SCAN": 402.98, "HSE06": 403.07, "PBEsol": 403.15}, {"member": "NMe₂", "note": "1s of N in C4H11HfN2, bonded to 2 C and Hf, and to Hf of the surface; the mean of 1 at 402.84 and 1 at 403.34 in r²SCAN; its sort is unchecked against measurements", "r²SCAN": 403.09, "HSE06": 403.18, "PBEsol": 403.25}], "agreement": {"margin": 0.1, "all methods": {"on_each_member's_sign": {"agree": 2, "disagree": 0}, "on_each_pair's_order": {"agree": 0, "disagree": 0, "too_close_to_tell": 1}}, "HSE06 against r²SCAN": {"on_each_member's_sign": {"agree": 2, "disagree": 0}, "on_each_pair's_order": {"agree": 1, "disagree": 0}, "mean_difference": 0.09, "mean_absolute_difference_as_percent_of_the_mean_size": 0.0, "mean_absolute_difference_in_changes_between_members_as_percent_of_their_mean_size": 0.0}, "PBEsol against r²SCAN": {"on_each_member's_sign": {"agree": 2, "disagree": 0}, "on_each_pair's_order": {"agree": 0, "disagree": 0, "too_close_to_tell": 1}, "mean_difference": 0.165, "mean_absolute_difference_as_percent_of_the_mean_size": 0.0, "mean_absolute_difference_in_changes_between_members_as_percent_of_their_mean_size": 9.1}}}, {"quantity": "C 1s binding energy from the clean face's vacuum level, in eV", "methods_and_checks": ["Plane-wave PAW DFT in VASP 6.6.1, as the difference of total energies with and without a core hole, corrected on a surface for the hole's periodic images. Each functional takes the same structure, which r²SCAN+rVV10 in our DFT code relaxed, mostly from a learned potential's proposal. Each element's binding energies are tied to one measured line, so the functionals' agreement on their size shows little, and it's their changes between members that test them. The runs have a frozen core, and on our test molecules r²SCAN's 2p shifts of Al, Si, P and S were on average 6 to 7% larger than all-electron PySCF's, by up to 0.6 eV, and some metals' were off by as large a share or more. A small shift whose initial- and final-state parts nearly cancel can be off by a larger one. A member with unlike atoms of an element gives the sort that its note names. Unless the quantity names an element, that atom can be of another element from one member to the next, as the one that binds comes first. Outside metals each face has its own zero, its vacuum level, so a change of binding energy between faces includes that of their potentials, and spectra wouldn't show it as it stands. Members can differ in their site and coverage, and their own records have the known errors."], "members": [{"member": "NEtMe", "note": "1s of C in C6H15HfN2, bonded to 3 H and N; its sort is unchecked against measurements", "r²SCAN": 290.55, "HSE06": 290.61, "PBEsol": 290.49}, {"member": "NMe₂", "note": "1s of C in C4H11HfN2, bonded to 3 H and N; its sort is unchecked against measurements", "r²SCAN": 290.56, "HSE06": 290.61, "PBEsol": 290.5}], "agreement": {"margin": 0.1, "all methods": {"on_each_member's_sign": {"agree": 2, "disagree": 0}, "on_each_pair's_order": {"agree": 0, "disagree": 0, "too_close_to_tell": 1}}, "HSE06 against r²SCAN": {"on_each_member's_sign": {"agree": 2, "disagree": 0}, "on_each_pair's_order": {"agree": 0, "disagree": 0, "too_close_to_tell": 1}, "mean_difference": 0.055, "mean_absolute_difference_as_percent_of_the_mean_size": 0.0, "mean_absolute_difference_in_changes_between_members_as_percent_of_their_mean_size": null}, "PBEsol against r²SCAN": {"on_each_member's_sign": {"agree": 2, "disagree": 0}, "on_each_pair's_order": {"agree": 0, "disagree": 0, "too_close_to_tell": 1}, "mean_difference": -0.06, "mean_absolute_difference_as_percent_of_the_mean_size": 0.0, "mean_absolute_difference_in_changes_between_members_as_percent_of_their_mean_size": null}}}, {"quantity": "shift from the substrate's own line, of a surface atom that the species has changed, in eV", "methods_and_checks": ["Plane-wave PAW DFT in VASP 6.6.1, as the difference of total energies with and without a core hole, corrected on a surface for the hole's periodic images. Each functional takes the same structure, which r²SCAN+rVV10 in our DFT code relaxed, mostly from a learned potential's proposal. Each element's binding energies are tied to one measured line, so the functionals' agreement on their size shows little, and it's their changes between members that test them. The runs have a frozen core, and on our test molecules r²SCAN's 2p shifts of Al, Si, P and S were on average 6 to 7% larger than all-electron PySCF's, by up to 0.6 eV, and some metals' were off by as large a share or more. A small shift whose initial- and final-state parts nearly cancel can be off by a larger one. A member with unlike atoms of an element gives the sort that its note names. Unless the quantity names an element, that atom can be of another element from one member to the next, as the one that binds comes first. Outside metals each face has its own zero, its vacuum level, so a change of binding energy between faces includes that of their potentials, and spectra wouldn't show it as it stands. Members can differ in their site and coverage, and their own records have the known errors."], "members": [{"member": "NEtMe", "note": "4f7/2 of surface Hf bonded to 6 O, and to N of the species; its own record has a doubt; its sort is unchecked against measurements. Its energy was slow to settle, probably as electrons drifted into a level that the hole pulls down, so every functional's value may include some or all of that transfer.", "HSE06": -0.11, "PBEsol": -0.19}, {"member": "NMe₂", "note": "4f7/2 of surface Hf bonded to 6 O, and to N of the species; its sort is unchecked against measurements", "r²SCAN": -0.14, "HSE06": -0.1, "PBEsol": -0.17}]}]}